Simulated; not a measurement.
{"formula": "BaSiO3", "space_group": "P2_12_12_1", "property": "doping limits", "method": {"name": "r²SCAN supercells of the charged native defects, at one k-point, corrected for their size, and set against HSE06's band edges, with the energies of some that come near setting a limit from a larger supercell of 160 atoms", "program": "VASP 6.6.1, with our DFT code for the band edges and the permittivity, and pydefect 0.10.1 for the correction", "known_error": "Where two crystals' limits differed by 0.75 eV or more, the one with the lower value had reached the higher measured carrier density in 26 of 26 p-type pairs, mostly against three oxides, and 36 of 47 n-type ones, and in wide gaps the limits can be too hopeful by 0.7 eV or more."}, "notes": ["The limits are from vacancies of Ba, Si and O; interstitial Ba, Si and O; the antisites O on Ba, O on Si, Ba on O and Si on O. Net charges are in brackets, with any spin. With its electrons paired, each is taken at its usual charges, or, if it has none, at growing charges of both signs, up to one that is too great for it, and beyond 4 only as far as its ions' full charges lead. Unpaired electrons are tried where one of those states has a level for them. A listed state needn't be the defect's stable one anywhere in the gap, and at a high charge may include carriers that the host traps beside it. The supercell has 80 atoms, and its images lie 10.8 Å apart. There, at one mean-value k-point, away from Γ, VASP relaxed 98 defect structures with PBEsol, and then, with r²SCAN, each defect's best at each charge that it held. A relaxation stops, often at its first step in the second functional, once it is predicted to gain under 4 meV more in the first or 8 meV in the second, and that gain is counted. One that runs out of steps may have up to 50 meV left. The size correction (after Kumagai and Oba) uses a static permittivity of 10.3 to 16.2 by axis.", "A limit is the Fermi level at which the first of these native defects costs nothing, and says nothing of whether a dopant dissolves or is shallow.", "The remaining notes are on the crystal's structure and ground state.", "A real form can lie above another if it is made at high pressure or temperature. DFT can also misrank two forms, as r²SCAN puts rutile above anatase, and hcp Co above bcc.", "The gap in r²SCAN is typically 20 to 30% too narrow, by our tests."], "caution": "Some of these results are doubtful; see the notes after them.", "values": {"host_band_gap_eV": 6.38, "p_type_limit_above_valence_band_eV": null, "n_type_limit_below_conduction_band_eV": 0.78, "growth_for_these_limits": "the best for each doping", "are_only_lower_bounds": true}, "structure": {"cell": {"a": 4.589, "b": 5.618, "c": 12.475}, "sites": [["Ba", "4a", 0.229, 0.1867, 0.1426], ["Si", "4a", 0.1759, 0.8004, 0.9266], ["O", "4a", 0.1771, 0.2794, 0.5434], ["O", "4a", 0.2408, 0.0762, 0.904], ["O", "4a", 0.2436, 0.6141, 0.8329]], "relaxed_in": "r²SCAN", "starting_structure": "a calculated one from the Materials Project"}, "ground_state": {"method": "r²SCAN", "program": "our DFT code", "energy_above_hull_meV_per_atom": 15, "magnetic_order": "none"}, "notes_on_the_results": {"notes": ["Aligned by the mean electrostatic potential, HSE06's valence-band top lies 0.80 eV below r²SCAN's, and its conduction-band bottom 0.27 eV above r²SCAN's, whose gap is 5.31 eV with the supercell's settings. The chemical potentials are bounded by the crystal's competing phases, calculated in our DFT code with r²SCAN at 0 K, and by O₂ at 1000 K and 1 bar, with free energies from CODATA and the NIST-JANAF tables. Any lower form of its own formula is ignored.", "With r²SCAN, VASP also relaxed the defects that come within 0.2 eV of setting the n-type limit in a larger supercell, of 160 atoms whose images lie 14.5 Å apart, and corrected them likewise. That changed their energies by +0.09 eV for the Ba vacancy (2−). The results include those changes, while the structures and the other defects' energies are the first cell's. The first cell alone gave an n-type limit of 0.82 eV. In our tests, doubling the cell once more moved such defects' pinning levels by 0.03 eV on average, either way, and by 0.16 at most.", "p-type limit: not settled, since the whole cell rearranged around one form of interstitial Si (4+), which might pin first. The structures that did settle put it at 1.09 eV or more, counted from the valence-band top into the gap. With the Fermi level at that value, the O vacancy (2+) costs nothing. This is with chemical potentials, counted from the elements at 0 K, of −5.70 eV for Ba, −7.14 eV for Si and −1.10 eV for O, in equilibrium with O₂ gas at 1000 K and 1 bar and solid Ba₂Si₃O₈ from the Materials Project.", "In that growth, with the Fermi level at the valence-band top, the formation energies, in the order in which the donors would pin it, are −2.19 eV for the O vacancy (2+), −3.30 eV for interstitial Si (4+), −0.60 eV for interstitial Ba (2+), −0.34 eV for Ba on O (4+), 1.94 eV for Ba on O (3+, spin 1/2), 5.31 eV for Si on O (3+, spin 1/2), 3.89 eV for Ba on O (2+), 2.51 eV for the O vacancy (+, spin 1/2), 7.75 eV for Si on O (2+), 4.84 eV for interstitial Ba (+, spin 1/2), 5.13 eV for O on Si (+, spin 1/2), 9.30 eV for Ba on O (+, spin 1/2) and 11.21 eV for Si on O (+, spin 1/2). For interstitial Si (3+), a lower form of Ba on O (4+), Si on O (4+) and Si on O (6+) there is only a rough estimate from PBEsol, by which each would pin the Fermi level later. Around the O vacancy (2+), one O atom nearby moves 1.1 Å towards the site, and then has 2 Si at 1.70 Å, while 5 other O atoms move 0.6 to 0.8 Å.", "n-type limit: 0.78 eV, counted from the conduction-band bottom into the gap. With the Fermi level there, the Ba vacancy (2−) costs nothing. This is in the growth that favours n-type doping most, with chemical potentials, counted from the elements at 0 K, of −1.99 eV for Ba, 0.00 eV for Si and −4.72 eV for O, in equilibrium with elemental Si and solid Ba₂SiO₄ from the Materials Project.", "In that growth, with the Fermi level at the conduction-band bottom, the formation energies, in the order in which the acceptors would pin it, are −1.56 eV for the Ba vacancy (2−), −0.94 eV for interstitial O (2−), 0.29 eV for the Si vacancy (4−), 1.41 eV for O on Si (6−), 1.15 eV for Si on O (2−), 3.27 eV for O on Si (5−, spin 1/2), 2.58 eV for the Si vacancy (3−, spin 1/2), 4.03 eV for O on Si (4−), 6.37 eV for O on Si (3−, spin 1/2), 2.60 eV for Si on O (−, spin 1/2), 2.63 eV for interstitial O (−, spin 1/2), 6.98 eV for Ba on O (2−), 4.28 eV for the Ba vacancy (−, spin 1/2), 9.49 eV for O on Si (2−), 7.04 eV for Ba on O (−, spin 1/2) and 12.46 eV for O on Si (−, spin 1/2). For O on Ba (2−), O on Ba (4−), Ba on O (4−), Ba on O (3−) and a lower form of Si on O (2−) there is only a rough estimate from PBEsol, by which each would pin the Fermi level later. Around the Ba vacancy (2−), its 7 nearest O (at first 2.63 to 3.04 Å away) move by up to 0.5 Å outwards and 0.2 Å inwards.", "HSE06 often falls short in a gap this wide. DD-RSH-CAM, a hybrid whose exact exchange follows the crystal's screening in r²SCAN, puts the band edges 8.6 eV apart, by our DFT code and without spin–orbit coupling. In oxides that is often 0.5 eV or more too wide. With its edges in place of HSE06's, the same defects would give an n-type limit of 1.44 eV. That can't be trusted across so large a difference, but the limits from HSE06 are probably too hopeful.", "O on Ba (2+) and O on Si (2+) are left out, since each doesn't hold that charge here, and takes electrons from the valence band or from distant atoms. Si on O (4−) is left out, since it doesn't hold that charge here, and gives electrons to the conduction band or to distant atoms. Whether a defect holds a charge was tested only in PBEsol or r²SCAN, so a state that is left out might be held with the Fermi level between r²SCAN's band edge and HSE06's. A hole or an electron in a wide orbital that is made of a band's own states is taken to move with that band's edge from r²SCAN to HSE06. The formation energies above include that change, which is 0.80 eV for the Ba vacancy (−, spin 1/2).", "The remaining notes are on the crystal's structure and ground state.", "The crystal lies 15 meV per atom above another structure of this formula, one from the Materials Project in space group C2/c."]}, "run_times": {"this_property": ["Our DFT code, r²SCAN single point (20 atoms, 32 k-points): 8 s on 4 vCPUs (AMD EPYC 9R45).", "Our DFT code, HSE06 single point with band energies (20 atoms, 18 k-points, bands at 7 k-points): 71 s on 16 vCPUs (AMD EPYC 9R45).", "Our DFT code, r²SCAN single point with band energies (20 atoms, 64 k-points, bands at 4 k-points): 16 s on 4 vCPUs (Intel Xeon 6975P-C).", "Our DFT code, r²SCAN DFPT Γ-point phonons, permittivity and Born charges with their ground state (20 atoms, 32 k-points, further k-points of its own for the field's response): 47 s on 16 vCPUs (AMD EPYC).", "pydefect, finite-size charge corrections, 128 runs: 2 to 6 s each on 4 vCPUs, summing to 4.6 min.", "Our DFT code, r²SCAN DFPT permittivity and Born charges with their ground state (20 atoms, 32 k-points, further k-points of its own for the field's response): 21 s on 16 vCPUs (Intel Xeon).", "Our DFT code, RPA@r²SCAN dielectric matrix at one q-point with its ground state (20 atoms, 4 k-points, 1,342 empty bands, 150 eV screening cutoff): 86 s on 16 vCPUs (AMD EPYC).", "Our DFT code, DD-RSH-CAM single point (20 atoms, 18 k-points): 1.8 min on 16 vCPUs (Intel Xeon Platinum 8259CL).", "Our DFT code, DD-RSH-CAM's screened stand-in single point with band energies (20 atoms, 18 k-points, bands at 7 k-points): 2.2 min on 16 vCPUs (Intel Xeon 6975P-C).", "Its runs, timed or not, include those on the perfect crystal, and any on an element, but not those behind its hull of competing phases."]}}